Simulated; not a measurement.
{"formula": "NaMgF3", "space_group": "Pnma", "property": "surface energy and band edges", "of": {"face": "(0 1 0)", "terminations": ["F, with Mg at 0.38 Å beneath it as cut", "NaF, with F at 1.53 Å beneath it as cut"]}, "method": {"name": "r²SCAN on a slab, with HSE06 for the band edges that are marked so", "program": "dft", "known_error": "In our tests on ten faces, ionisation energies were on average 0.4 eV off in HSE06 and 0.8 in r²SCAN, and up to 1.1 and 1.7 too low (MgO), and seven faces' affinities 0.3 and 0.4 eV off on average, and up to 0.9 and 1.2; the surface energy is untested."}, "notes": ["The band edges are the crystal's own, and leave out the face's states in the gap, which either side may hold.", "The cut breaks 20.6 Na–F (2.30 to 2.69 Å) and 6.9 Mg–F (1.98 Å) bonds per nm², for the two new faces together.", "The slab's two sides differ, so its energy and stress are their means, and any pair of numbers is in the order of the terminations.", "The slab is bare and stoichiometric. A learned potential (PET-OMat) chose its cut and starting positions, from which r²SCAN relaxed it, with its middle held. A reconstruction may have been missed.", "The remaining notes are on the crystal's structure and ground state.", "The gap of a halide in r²SCAN is typically 25 to 35% too narrow, by our tests."], "caution": "Some of these results are doubtful; see the notes after them.", "structure": {"cell": {"a": 5.483, "b": 7.622, "c": 5.318}, "sites": [["Na", "4c", 0.0523, 0.25, 0.486], ["Mg", "4a", 0, 0, 0], ["F", "4c", 0.469, 0.25, 0.595], ["F", "8d", 0.2039, 0.5498, 0.7009]], "relaxed_in": "r²SCAN", "starting_structure": "a measured one from the Crystallography Open Database", "slab": {"atoms": 60, "thickness_A": 22.9, "surface_cell": {"a": 5.32, "b": 5.48, "gamma": 90.0}}}, "values": {"mean_surface_energy_J_per_m2": 0.67, "ionisation_energy_eV": [8.61, 8.1], "electron_affinity_eV": [0.57, 0.05], "ionisation_energy_hse06_eV": [9.72, 9.2], "electron_affinity_hse06_eV": [0.31, -0.21], "filled_surface_states_above_valence_top_eV": 0.62, "mean_tensile_surface_stress_averaged_over_directions_N_per_m": 0.6, "outer_atoms_move_out_from_slab_middle_A": [{"F": 0.02}, {"Na": -0.17, "F": -0.01}]}, "ground_state": {"method": "r²SCAN", "program": "dft", "energy_above_hull_meV_per_atom": 0, "magnetic_order": "none"}, "notes_on_the_results": {"notes": ["The slab's lowest empty level lies 0.6 eV below the crystal's conduction band. It isn't counted as a state of the face, since it is bound by under 0.7 eV, if at all, and so probably spreads into the vacuum.", "The gap is wider than any in our tests, so the band edges may be off by more than in those.", "The remaining notes are on the crystal's structure and ground state.", "Only estimates put some other structures of this formula higher, so one may still be lower. They rest partly on a stored DFT result in the DFT code's r²SCAN, and partly on a structure that a learned potential relaxed, and DFT didn't."]}, "run_times": {"this_property": ["The learned potential PET-OMat, first guess at the structure, which DFT may not use (20 atoms): 11 s on 4 vCPUs (AMD EPYC).", "The learned potential PET-OMat, screening and relaxations of candidate slabs, 3 runs (at most 128 atoms): from 99 s (1 face) to 6.9 min (12 faces) on 16 vCPUs (AMD EPYC), summing to 11 min.", "r²SCAN single point, 5 runs (cell with vacuum): from 13 s (40 atoms, 16 k-points) to 26 s (60 atoms, 12 k-points) on 16 vCPUs (AMD EPYC), summing to 99 s.", "r²SCAN single point, 8 runs: from 8 s (20 atoms, 60 k-points) to 41 s (40 atoms, 12 k-points, cell with vacuum) on 4 vCPUs (AMD EPYC), summing to 3.2 min.", "r²SCAN relaxation in a fixed cell, 6 runs (cell with vacuum): from 16 s (40 atoms, 9 k-points, 5 steps) to 30 s (60 atoms, 12 k-points, 6 steps) on 16 vCPUs (AMD EPYC), summing to 2.1 min.", "r²SCAN single point with band energies, 3 runs (60 atoms, cell with vacuum): from 37 s (12 k-points, bands at 22 k-points) to 59 s (16 k-points, bands at 28 k-points) on 16 vCPUs (AMD EPYC), summing to 2.4 min.", "r²SCAN single point with band energies, 2 runs (20 atoms, bands at 1 k-point): 7 s (24 k-points) and 8 s (32 k-points) on 4 vCPUs (AMD EPYC).", "HSE06 single point with band energies (20 atoms, 24 k-points, bands at 1 k-point): 11 s on 16 vCPUs (AMD EPYC).", "HSE06 single point, 3 runs (40 atoms, cell with vacuum): from 39 s (9 k-points) to 56 s (6 k-points) on 16 vCPUs (AMD EPYC), summing to 2.2 min.", "Together these used 5.6 vCPU-hours.", "These runs were for 3 cuts of its faces together."]}}